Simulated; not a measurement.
{"formula": "PtSiS", "space_group": "Pca2_1", "property": "Seebeck coefficient against doping and temperature", "of": {"carriers": "holes"}, "method": {"name": "Boltzmann equation at a constant relaxation time, on HSE06's bands with spin–orbit coupling, as our own script fitted them to its levels and r²SCAN's", "program": "The DFT code and BoltzTraP2 26.3.1", "known_error": "In our only tests with gaps over 1 eV in r²SCAN, on three oxides and TiCoSb, whose gaps reach 2.2 eV, it fell short of all 14 measured coefficients, typically by a third."}, "notes": ["BoltzTraP2 interpolated the bands from 488 k-points that symmetry leaves distinct, and misses further points near the edges by about 4 meV.", "Each mass is that of one parabolic band with as many holes and the same conductivity or Seebeck coefficient.", "The values without an axis are for grains of all orientations side by side.", "While one sign of carrier conducts, the coefficient depends on how the relaxation time changes with energy, and not on its length. The second set of values has scattering in proportion to the density of states, which in doped crystals missed measurements by more, nearly always falling short, and sometimes had the wrong sign.", "The highest power factor is sought among the dopings of 10¹⁷ to 10²¹ per cm³ that give the coefficient the carriers' own sign, and leave the Fermi level within 0.5 eV of the gap.", "Doping only moves the Fermi level in the static crystal's bands, which is crude at 10²¹ per cm³. Phonon drag and polarons are left out, and whether the crystal can be so doped or so heated isn't calculated.", "The remaining notes are on the crystal's structure and ground state.", "The gap in r²SCAN is typically 20 to 30% too narrow, by our tests."], "caution": "Some of these results are doubtful; see the notes after them.", "structure": {"cell": {"a": 5.799, "b": 5.886, "c": 5.746}, "sites": [["Pt", "4a", 0.0119, 0.2383, 0], ["Si", "4a", 0.1074, 0.1322, 0.3893], ["S", "4a", 0.1112, 0.6408, 0.1032]], "relaxed_in": "r²SCAN", "starting_structure": "a calculated one from the Alexandria database"}, "values": {"net_doping_per_cm3": [1e+18, 1e+19, 1e+20, 1e+21], "seebeck_coefficient_microvolt_per_K": {"300 K": [523, 331, 174, 64], "600 K": [661, 464, 275, 116], "900 K": [726, 528, 332, 154]}, "seebeck_coefficient_with_scattering_by_density_of_states_microvolt_per_K": {"300 K": [410, 219, 73, 29], "600 K": [543, 347, 168, 56], "900 K": [623, 426, 236, 86]}, "seebeck_coefficient_by_axis_microvolt_per_K": {"a": {"300 K": [514, 321, 162, 66], "600 K": [654, 457, 270, 119], "900 K": [724, 526, 332, 158]}, "b": {"300 K": [514, 322, 168, 60], "600 K": [652, 455, 267, 112], "900 K": [719, 521, 327, 151]}, "c": {"300 K": [559, 367, 203, 65], "600 K": [683, 485, 292, 116], "900 K": [736, 538, 341, 155]}}, "conductivity_over_relaxation_time_1e18_per_ohm_m_s": {"300 K": [0.061, 0.61, 5.7, 45], "600 K": [0.051, 0.5, 4.9, 41], "900 K": [0.043, 0.43, 4.2, 36]}, "conductivity_over_relaxation_time_by_axis_1e18_per_ohm_m_s": {"a": {"300 K": [0.065, 0.64, 5.7, 41], "600 K": [0.05, 0.5, 4.7, 38], "900 K": [0.041, 0.41, 4.0, 35]}, "b": {"300 K": [0.081, 0.79, 7.1, 51], "600 K": [0.062, 0.62, 5.9, 47], "900 K": [0.051, 0.5, 4.9, 42]}, "c": {"300 K": [0.037, 0.38, 4.1, 42], "600 K": [0.04, 0.4, 4.0, 37], "900 K": [0.036, 0.36, 3.6, 32]}}, "undoped_seebeck_coefficient_microvolt_per_K": {"900 K": -272}, "undoped_seebeck_coefficient_with_scattering_by_density_of_states_microvolt_per_K": {"900 K": -799}, "undoped_seebeck_coefficient_by_axis_microvolt_per_K": {"a": {"900 K": -323}, "b": {"900 K": -26}, "c": {"900 K": -440}}, "undoped_conductivity_over_relaxation_time_1e18_per_ohm_m_s": {"900 K": 0.00015}, "undoped_conductivity_over_relaxation_time_by_axis_1e18_per_ohm_m_s": {"a": {"900 K": 0.00016}, "b": {"900 K": 0.00014}, "c": {"900 K": 0.00016}}, "undoped_carriers_of_each_sign_per_cm3": {"900 K": 1300000000000000.0}, "fermi_level_below_the_valence_band_top_eV": {"300 K": [-0.08, -0.02, 0.06, 0.2], "600 K": [-0.24, -0.12, 0.0, 0.18], "900 K": [-0.44, -0.26, -0.07, 0.14]}, "conductivity_mass_in_electron_masses": {"300 K": [0.46, 0.47, 0.5, 0.63], "600 K": [0.56, 0.56, 0.58, 0.69], "900 K": [0.66, 0.66, 0.67, 0.78]}, "seebeck_mass_in_electron_masses": {"300 K": [1.3, 1.3, 1.6, 2.2], "600 K": [1.8, 1.8, 1.9, 2.1], "900 K": [2.0, 2.0, 2.0, 2.1]}, "highest_power_factor_over_relaxation_time_1e10_W_per_m_K2_s": {"300 K": 23, "600 K": 57, "900 K": 87}, "doping_at_that_power_factor_per_cm3": {"300 K": 4e+20, "600 K": 6e+20, "900 K": 9e+20}, "seebeck_coefficient_at_that_power_factor_microvolt_per_K": {"300 K": 106, "600 K": 147, "900 K": 162}, "gap_of_these_bands_eV": 1.79}, "ground_state": {"method": "r²SCAN", "program": "dft", "energy_above_hull_meV_per_atom": 0, "magnetic_order": "none"}, "notes_on_the_results": {"notes": ["The bands are r²SCAN's, corrected by a fit to HSE06's own levels at 38 k-points. Near the edges the fit misses a point that is left out of it by about 4 meV, on average.", "The bands have a gap of 1.79 eV, against a gap of 1.45 eV in r²SCAN with spin–orbit coupling.", "Within 0.3 eV of their top, the valence bands have maxima at a point near k = (0.4, 0.4, 0) (4 valleys, in one spin–orbit branch), at a point near k = (0.42, 0.4, 0) (4 valleys, in one spin–orbit branch, 0.04 eV lower), at a point near k = (0.4, 0, 0.4) (4 valleys, in one spin–orbit branch, 0.07 eV lower), at a point near k = (0, 0.4, 0.36) (4 valleys, in one spin–orbit branch, 0.08 eV lower) and further off at other points. Here k is in the reciprocal axes of the conventional cell. Valleys with a barrier of under 15 meV between them count as one. Where the coupling parts the spins, a valley that is named for a point may lie beside it.", "The undoped values hang on the gap, and the coefficient above all on the assumption that electrons and holes have the same relaxation time. At 900 K they hold only for a perfect crystal, since a real one's defects can outnumber so few carriers. At 900 K the coefficient can be tens of μV/K off, since the sums count no state over 18 kT from the Fermi level. At 300 and 600 K the gap is too wide for the sums to give them."]}, "run_times": {"this_property": ["r²SCAN+SOC single point with band energies, 10 runs (12 atoms, 54 k-points): from 9 s (bands at 8 k-points) to 32 s (bands at 88 k-points) on 16 vCPUs (AMD EPYC), summing to 3.9 min.", "Gaussian-process model of a hybrid's correction to the bands, 3 runs: 4 to 5 s each on 4 vCPUs (AMD EPYC), summing to 14 s.", "HSE06+SOC single point with band energies, 2 runs (12 atoms, 3×3×3 k-mesh, light settings): 1.7 min (bands at 12 k-points) and 2.6 min (bands at 18 k-points) on 16 vCPUs (AMD EPYC).", "BoltzTraP2, band interpolation and Boltzmann transport (12 atoms, 24 bands, 488 irreducible k-points): 28 s on 4 vCPUs (AMD EPYC).", "BoltzTraP2, band interpolation and search for valleys (12 atoms, 24 bands, 488 irreducible k-points): 21 s on 4 vCPUs (AMD EPYC).", "Together these used 2.3 vCPU-hours."]}}